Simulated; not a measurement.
{"formula": "BaSrCa2Se4", "space_group": "P2/m", "property": "phonon spectrum", "method": {"name": "harmonic phonons by finite displacements in r²SCAN+rVV10", "program": "The DFT code for the forces and phonopy 4.13 for the interpolation, with our own scripts for the force constants and sums", "known_error": "In our tests of r²SCAN on insulators without moments, the highest optical frequency at Γ, without any longitudinal shift, was typically 1.3% from the measured one (91 crystals) and the entropy at 298 K 1.2% (62), with nine in ten within about 6 and 4%, but one soft polar mode was 30% too low."}, "notes": ["The force constants are from frozen waves at 8 distinct wavevectors, on a superlattice that is at least 8 Å across.", "The LO–TO splitting is from Born charges and ε∞ found by perturbation theory with r²SCAN.", "The optical frequencies at Γ are without the shift of the longitudinal modes.", "On a superlattice under 10 Å across the displacements may be off by 5% or more, since it has few of the long waves on which they rest.", "The sums over the modes are given whether or not the crystal survives to each temperature, and leave out anharmonicity and thermal expansion.", "An instability between the calculated wavevectors could be missed, as could a weak one to a uniform strain.", "The Debye temperature is that of a Debye spectrum with the same mean frequency, and can lie far from the usual one, which rests on the sound waves.", "The dispersion's lines are in the reciprocal axes of the conventional cell, and run from Γ up to the wave that doubles the primitive cell. A point with * is interpolated, which is least sure for the lowest branches, and can make a real mode imaginary. At ζ = 0 the longitudinal modes have their shift for that direction. On a superlattice under 10 Å across, a low mode with * can be off by half or more, as one was in our test of HfVGe.", "Wavevectors q are in the reciprocal axes of the conventional cell.", "The remaining notes are on the crystal's structure and ground state.", "The gap in r²SCAN+rVV10 is typically 20 to 30% too narrow, by our tests."], "values": {"has_imaginary_modes": false, "highest_frequency_cm-1": 249, "optical_frequencies_at_gamma_cm-1": [67, 69, 97, 105, 108, 109, 111, 115, 126, 128, 129, 137, 146, 147, 151, 160, 161, 174, 176, 213, 219], "highest_longitudinal_frequency_at_gamma_cm-1": 249, "frequencies_at_zone_boundary_cm-1": {"q = (1/2, 0, 1/2)": [48, 49, 54, 55, 74, 83, 104, 110, 113, 115, 122, 128, 129, 134, 146, 146, 149, 152, 154, 176, 191, 195, 200, 206], "q = (0, 0, 1/2)": [58, 58, 73, 73, 74, 84, 90, 101, 102, 104, 121, 126, 132, 134, 134, 144, 150, 155, 158, 172, 176, 192, 205, 248], "q = (1/2, 0, 0)": [60, 62, 63, 66, 85, 86, 93, 96, 103, 110, 117, 126, 127, 131, 134, 142, 150, 153, 156, 176, 182, 197, 219, 235], "q = (1/2, 1/2, 1/2)": [64, 66, 68, 73, 99, 101, 106, 108, 115, 117, 126, 127, 128, 130, 146, 147, 147, 154, 159, 168, 171, 181, 213, 213], "q = (1/2, 1/2, 0)": [70, 74, 83, 91, 97, 101, 103, 108, 119, 121, 128, 134, 134, 136, 143, 143, 150, 151, 160, 162, 165, 179, 204, 207], "q = (0, 1/2, 1/2)": [70, 78, 82, 85, 94, 99, 106, 118, 118, 120, 126, 130, 131, 139, 139, 142, 147, 153, 155, 172, 180, 184, 194, 200], "q = (0, 1/2, 0)": [71, 79, 82, 87, 93, 101, 105, 118, 119, 129, 130, 131, 132, 136, 137, 141, 150, 155, 157, 164, 181, 186, 192, 200]}, "dispersion_cm-1": {"(ζ, 0, 0)": {"ζ = 0": [0, 0, 0, 67, 69, 98, 105, 108, 109, 114, 115, 126, 129, 129, 139, 146, 151, 151, 160, 171, 176, 207, 215, 239], "ζ = 1/8*": [17, 17, 25, 69, 70, 97, 102, 105, 108, 115, 118, 126, 128, 132, 138, 143, 151, 152, 158, 172, 176, 208, 214, 239], "ζ = 1/4*": [33, 34, 49, 70, 76, 93, 95, 103, 105, 116, 122, 124, 131, 132, 136, 140, 151, 154, 156, 174, 176, 207, 214, 237], "ζ = 3/8*": [49, 50, 69, 71, 75, 88, 92, 98, 106, 114, 120, 125, 127, 132, 134, 142, 150, 153, 155, 176, 178, 201, 217, 236], "ζ = 1/2": [60, 62, 63, 66, 85, 86, 93, 96, 103, 110, 117, 126, 127, 131, 134, 142, 150, 153, 156, 176, 182, 197, 219, 235]}, "(0, ζ, 0)": {"ζ = 0": [0, 0, 0, 67, 69, 97, 105, 108, 111, 113, 115, 126, 128, 129, 137, 146, 147, 160, 161, 163, 174, 213, 219, 235], "ζ = 1/8*": [23, 30, 43, 71, 79, 96, 103, 106, 111, 113, 120, 126, 130, 133, 138, 144, 146, 158, 160, 166, 173, 208, 213, 232], "ζ = 1/4*": [44, 59, 77, 78, 93, 93, 103, 104, 113, 121, 126, 128, 130, 138, 140, 142, 142, 156, 159, 170, 173, 196, 201, 225], "ζ = 3/8*": [62, 77, 83, 88, 90, 99, 102, 118, 118, 122, 126, 129, 137, 138, 139, 141, 143, 156, 158, 165, 182, 186, 189, 212], "ζ = 1/2": [71, 79, 82, 87, 93, 101, 105, 118, 119, 129, 130, 131, 132, 136, 137, 141, 150, 155, 157, 164, 181, 186, 192, 200]}, "(0, 0, ζ)": {"ζ = 0": [0, 0, 0, 68, 69, 97, 105, 108, 109, 111, 115, 126, 129, 129, 146, 147, 151, 160, 161, 173, 176, 180, 213, 249], "ζ = 1/8*": [17, 17, 25, 69, 70, 97, 101, 102, 110, 113, 118, 128, 130, 130, 144, 147, 151, 156, 161, 173, 176, 183, 212, 249], "ζ = 1/4*": [33, 34, 49, 70, 77, 92, 92, 100, 106, 117, 122, 130, 131, 132, 135, 146, 151, 153, 161, 172, 176, 188, 209, 249], "ζ = 3/8*": [49, 49, 72, 72, 81, 81, 85, 101, 103, 117, 120, 125, 132, 133, 134, 145, 150, 154, 160, 172, 176, 191, 206, 249], "ζ = 1/2": [58, 58, 73, 73, 74, 84, 90, 101, 102, 104, 121, 126, 132, 134, 134, 144, 150, 155, 158, 172, 176, 192, 205, 248]}}, "density_of_states": {"bin_width_cm-1": 20, "percent_of_modes": [0, 1, 3, 11, 12, 13, 21, 16, 9, 6, 6, 2, 0]}, "mean_frequency_cm-1": 129, "mean_frequency_by_element_cm-1": {"Ba": 98, "Sr": 113, "Ca": 167, "Se": 123}, "debye_temperature_of_the_mean_frequency_K": 248, "widest_gap_cm-1": 0, "zero_point_energy_meV_per_atom": 24.1, "vibrational_free_energy_meV_per_atom": {"50 K": 23, "100 K": 18, "200 K": -5, "298 K": -40, "600 K": -191, "1000 K": -451}, "vibrational_entropy_J_per_K_mol_atoms": {"50 K": 4.6, "100 K": 14.6, "200 K": 29.3, "298 K": 38.7, "600 K": 55.9, "1000 K": 68.5}, "isochoric_heat_capacity_J_per_K_mol_atoms": {"50 K": 9.7, "100 K": 18.6, "200 K": 23.1, "298 K": 24.1, "600 K": 24.7, "1000 K": 24.9}, "isochoric_specific_heat_at_298_K_J_per_g_K": 0.31, "mean_on_site_force_constant_N_per_m": {"Ba": 90, "Sr": 72, "Ca": 69, "Se": 76}, "rms_displacement_along_one_axis_at_298_K_Å": {"Ba": 0.094, "Sr": 0.099, "Ca": 0.1, "Se": 0.096}, "rms_displacement_along_one_axis_at_0_K_Å": {"Ba": 0.038, "Sr": 0.044, "Ca": 0.053, "Se": 0.044}, "rms_displacement_by_axis_at_298_K_Å": {"Ba": {"a": 0.094, "b": 0.092, "c": 0.095}, "Sr": {"a": 0.096, "b": 0.097, "c": 0.102}, "Ca": {"a": 0.103, "b": 0.101, "c": 0.098}, "Se": {"a": 0.096, "b": 0.095, "c": 0.096}}}, "structure": {"cell": {"a": 7.554, "b": 4.358, "c": 7.575, "beta": 109.39}, "sites": [["Ba", "1a", 0, 0, 0], ["Sr", "1e", 0.5, 0.5, 0], ["Ca", "1f", 0, 0.5, 0.5], ["Ca", "1g", 0.5, 0, 0.5], ["Se", "2m", 0.2505, 0, 0.7324], ["Se", "2n", 0.264, 0.5, 0.2727]], "relaxed_in": "r²SCAN+rVV10", "starting_structure": "a calculated one from the Alexandria database"}, "ground_state": {"method": "r²SCAN+rVV10", "program": "dft", "energy_above_hull_meV_per_atom": 34, "magnetic_order": "none"}, "notes_on_the_results": {"notes": ["The zone's boundary is listed only where a wave doubles the cell. The softest mode there has 50% of its kinetic energy on Ba and 41% on Se, and moves the atoms mostly along b. Ba moves furthest.", "The spectrum has no gap wider than 6 cm⁻¹."]}, "run_times": {"this_property": ["r²SCAN+rVV10 single point, 25 runs (8 atoms, 96 k-points): 20 to 30 s each on 4 vCPUs (AMD EPYC), summing to 10 min.", "r²SCAN+rVV10 single point, 53 runs (16 atoms, 48 k-points): 10 to 21 s each on 16 vCPUs (AMD EPYC), summing to 14 min.", "r²SCAN DFPT permittivity and Born charges with their ground state (8 atoms, 54 k-points, further k-points of its own for the field's response): 23 s on 16 vCPUs (AMD EPYC).", "phonopy, phonon spectrum and thermal properties from given force constants (8 atoms): 3 s on 4 vCPUs (AMD EPYC).", "phonopy, phonon density of states from given force constants (8 atoms): 2 s on 4 vCPUs (AMD EPYC).", "phonopy, phonon dispersion from given force constants (8 atoms): 2 s on 4 vCPUs (AMD EPYC).", "Together these used 4.6 vCPU-hours."]}}